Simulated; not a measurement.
{"formula": "Nb2WMn", "space_group": "P4/mmm", "property": "magnetic moments under pressure", "method": {"name": "r²SCAN, from cells of slightly less and more volume with the shape and atoms relaxed, at 0 K", "program": "dft", "known_error": "In our tests of r²SCAN on three strongly magnetic metals, the net moment's fall with pressure was within 12% of the measured one in two of them, but three times too small in YFe₂, and in 29 crystals whose d ln m/d ln V was 1 or more, another meta-GGA found no magnetic order in half, and typically differed by a factor of two in the rest."}, "notes": ["The values leave out spin–orbit coupling.", "The remaining notes are on the crystal's structure and ground state.", "r²SCAN can give a metal moments that are too large, or that the real one lacks, and can choose the wrong order."], "caution": "The crystal's structure or ground state is in some doubt; see the notes after the results.", "values": {"log_moment_slope_with_log_volume": 2.69, "hydrostatic_bulk_modulus_GPa": 158}, "structure": {"cell": {"a": 3.197, "c": 6.359}, "sites": [["Nb", "2g", 0, 0, 0.2505], ["W", "1c", 0.5, 0.5, 0], ["Mn", "1d", 0.5, 0.5, 0.5]], "relaxed_in": "r²SCAN", "starting_structure": "a calculated one from the Alexandria database"}, "ground_state": {"method": "r²SCAN", "program": "dft", "energy_above_hull_meV_per_atom": 73, "magnetic_order": "antiferromagnetic"}, "notes_on_the_results": {"notes": ["With 2% less and more volume (steps of 0.02 in ln V), and the shape and atoms relaxed, in the same magnetic order, the pressure changes by +3.28 and −3.03 GPa, which is a bulk modulus of 158 GPa. Each 1% of volume changes a by 0.33% and c by 0.34%.", "The integral of the spin density's size, which is 1.13 μB per atom, changes by −5.71% when squeezed and by +5.04% when stretched, so d ln m/d ln V is 2.69.", "The remaining notes are on the crystal's structure and ground state.", "Against the structure on which the magnetic orders were first compared, the lowest one's relaxation strains the crystal by up to 1.4% and shifts atoms by up to 0.06 Å."]}, "run_times": {"this_property": ["r²SCAN relaxation in a fixed cell, 5 runs (8 atoms, 676 k-points, spin-polarised): from 13 s (1 step) to 46 s (3 steps) on 16 vCPUs (Intel Xeon), summing to 2.1 min."]}}